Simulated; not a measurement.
{"formula": "Rb2La2PuO6", "space_group": "C2/m", "property": "orbital make-up of the electronic states", "method": {"name": "r²SCAN+U (U = 1 eV on Pu), with Löwdin's projections of the states", "program": "dft", "known_error": "We haven't tested it with a U on an f shell, and without a U another choice of orbitals often changes a share by 10 to 60% of itself, and typically moves a centre by 0.1 eV, or by 0.3 for an early metal's d and 0.7 for a metal's p."}, "notes": ["The DFT code projects the states on free atoms' orbitals, made orthogonal by Löwdin's method, and our own script averages over energy, so counts and shares are approximate.", "A shell's centre is the mean energy of the middle 80% of its filled states, over all its element's atoms, and its marks are the means around their 10% and 90% points. Its count includes its share of the bonds, so a formally empty shell has one too.", "What a shell has below the lowest energy that is counted, as in the 2s bands of N, O and F, is left out, so its count can be short.", "Energies are from the valence-band top, and states are counted down to −12 eV, or −17 for Rb 4p. A shell may have gaps between its marks, so its centre is a mean and needn't be a level. Weight in a distant band can pull a mark far out, and the centre too.", "The U lowers the filled states of the shell that it acts on and raises the empty ones, so these figures depend on its size.", "In reality the 5f states of Pu are much changed by spin–orbit coupling and by correlation, which are left out, so their figures are only a rough guide.", "The shares of the highest filled and the lowest empty state are means over any states that are degenerate with them. Those within 0.3 eV can differ, since a flatter band nearby can outweigh that state.", "The rest of the states lies in shells that aren't named, such as most elements' outer s, or in no orbital, as between the atoms. Most metals' empty p shells aren't projected on, so their neighbours' counts and shares take in part of that weight.", "The d shells of La and Pu are wide enough to take in part of the neighbours' states, so their weight in the filled states can be too high.", "The f shell of La is empty in the free atom, so its count is mixed in from other states, and its weight in the filled states depends much on the projection.", "These states are calculated without spin–orbit coupling, which would split Rb 4p.", "The remaining notes are on the crystal's structure and ground state.", "With spin–orbit coupling a gap in r²SCAN+U is usually too narrow, so it needn't be nearer the real one than the gap without.", "r²SCAN+U can choose the wrong magnetic order, or give one to a crystal that really has none."], "caution": "The crystal's structure or ground state is in some doubt; see the notes after the results.", "structure": {"cell": {"a": 6.367, "b": 10.936, "c": 6.911, "beta": 107.14}, "sites": [["Rb", "4g", 0, 0.1665, 0], ["La", "4h", 0, 0.3341, 0.5], ["Pu", "2c", 0, 0, 0.5], ["O", "4i", 0.2454, 0, 0.3313], ["O", "8j", 0.2063, 0.1619, 0.6666]], "relaxed_in": "r²SCAN+U (U = 1 eV on Pu)", "starting_structure": "a calculated one from the Alexandria database"}, "values": {"filled_shells": {"Rb 4p": {"electrons_per_atom": 5.9, "centre_eV": -10.95, "lower_mark_eV": -11.3, "upper_mark_eV": -10.7}, "La 5d": {"electrons_per_atom": 1.2, "centre_eV": -2.65, "lower_mark_eV": -3.4, "upper_mark_eV": -1.6}, "La 4f": {"electrons_per_atom": 0.2, "centre_eV": -1.78, "lower_mark_eV": -2.9, "upper_mark_eV": -0.9}, "Pu 6d": {"electrons_per_atom": 1.4, "centre_eV": -2.87, "lower_mark_eV": -3.4, "upper_mark_eV": -1.9}, "Pu 5f": {"electrons_per_atom": 4.8, "centre_eV": -1.08, "lower_mark_eV": -2.6, "upper_mark_eV": -0.1}, "O 2p": {"electrons_per_atom": 4.8, "centre_eV": -2.2, "lower_mark_eV": -3.2, "upper_mark_eV": -1.3}}, "shares_within_0.3_eV_of_the_valence_band_top_percent": {"Pu 5f": 65, "O 2p": 29, "La 5d": 2, "La 4f": 1, "the rest": 3}, "shares_within_0.3_eV_of_the_conduction_band_bottom_percent": {"Pu 5f": 82, "O 2p": 9, "La 5d": 4, "La 4f": 1, "the rest": 3}, "shares_of_the_highest_filled_state_percent": {"Pu 5f": 52, "O 2p": 41, "La 4f": 2, "La 5d": 1, "the rest": 3}, "shares_of_the_lowest_empty_state_percent": {"Pu 5f": 81, "La 5d": 9, "O 2p": 6, "La 4f": 1, "the rest": 3}, "other_spins_edge_below_the_valence_band_top_eV": 1.16, "other_spins_edge_above_the_conduction_band_bottom_eV": 1.0, "top_and_bottom_have_opposite_spins": false}, "ground_state": {"method": "r²SCAN+U", "program": "dft", "energy_above_hull_meV_per_atom": 49, "magnetic_order": "ferromagnetic", "kind_of_order_is_decided_in_this_method": false}, "notes_on_the_results": {"notes": ["The highest energy at which Rb 4p holds most of the states is −10.66 eV, and the next band begins 6.95 eV above that.", "The remaining notes are on the crystal's structure and ground state.", "The ground state's moments on plutonium are the spins alone, without the orbital moments that spin–orbit coupling brings. The real moments on plutonium, and their order, may be quite different, or they may vanish.", "The magnetic order is undecided, since the lowest states are too close to rank with confidence.", "The electrons with a U may settle in several states, and this is the lowest that a search found in this cell."]}, "run_times": {"this_property": ["r²SCAN+U single point with density of states (11 atoms, 100 k-points, 1,089-point k-mesh for the density of states, spin-polarised): 2.1 min on 16 vCPUs (Intel Xeon)."]}}